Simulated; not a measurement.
{"formula": "TbAl3", "space_group": "R-3m", "property": "plasma frequency and Fermi velocity", "method": {"name": "r²SCAN", "program": "Our DFT code and BoltzTraP2 26.3.1", "known_error": "In our tests on 28 metals, its plasma frequencies missed the measured ones by 13% in the median and were mostly too high, most of all in the magnets Fe and FeSn, at 1.7 and 2.6 times the measured."}, "notes": ["BoltzTraP2 interpolated the bands from 1248 irreducible k-points. The sums over the Fermi surface are at 300 K, without spin–orbit coupling. The plasma frequency is Drude's, unscreened. All electrons are taken to have one mean free path λ, which isn't calculated. Correlations that make electrons heavier are left out.", "The remaining notes are on the crystal's structure and ground state.", "Tb is calculated as trivalent, with its 4f electrons held in the core, so their moment and levels are left out. Its PAW file is pslibrary's, regenerated with an added f projector that was set by agreement with VASP."], "caution": "The crystal's structure or ground state is in some doubt; see the notes after the results.", "structure": {"cell": {"a": 6.101, "c": 35.823}, "sites": [["Tb", "3a", 0, 0, 0], ["Tb", "6c", 0, 0, 0.1307], ["Tb", "6c", 0, 0, 0.4001], ["Al", "9e", 0.5, 0, 0], ["Al", "18h", 0.1481, 0.8519, 0.7328], ["Al", "18h", 0.1632, 0.8368, 0.1997]], "relaxed_in": "r²SCAN", "starting_structure": "a calculated one from the Materials Project"}, "values": {"plasma_frequency_eV": 3.85, "rms_fermi_velocity_1e5_m_per_s": 6.51, "resistivity_times_mean_free_path_1e-16_ohm_m2": 23.1, "lowest_plasma_frequency_eV": 3.76, "highest_plasma_frequency_eV": 4.02, "resistivity_times_mean_free_path_along_best_axis_1e-16_ohm_m2": 22.0, "resistivity_times_mean_free_path_along_worst_axis_1e-16_ohm_m2": 23.7}, "ground_state": {"method": "r²SCAN", "program": "our DFT code", "energy_above_hull_meV_per_atom": 15, "magnetic_order_without_4f_moments": "none"}, "notes_on_the_results": {"notes": ["The plasma frequency is 3.76 eV in the ab plane and 4.02 along c, with a root mean square of 3.85. On their own k-mesh, these sums have 0.26 states per eV and atom at the Fermi level.", "The resistivity times λ is 23.7 × 10⁻¹⁶ Ω m² in the ab plane and 22.0 along c, with a harmonic mean of 23.1.", "The remaining notes are on the crystal's structure and ground state.", "The crystal lies 15 meV per atom above another structure of this formula, one from the Materials Project in space group P6_3/mmc."]}, "run_times": {"this_property": ["Our DFT code, r²SCAN single point with band energies, 9 runs (20 atoms, 196 k-points): from 10 s (bands at 32 k-points) to 55 s (bands at 1,248 k-points) on 16 vCPUs (AMD EPYC), summing to 4.3 min.", "BoltzTraP2, band interpolation and Boltzmann transport, 5 runs (20 atoms, 7 bands): from 3 s (32 irreducible k-points) to 12 s (1,248 irreducible k-points) on 4 vCPUs (Intel Xeon), summing to 34 s.", "Together these used 71 vCPU-minutes."]}}